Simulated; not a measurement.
{"formula": "SrCuSn6", "space_group": "P4/mmm", "property": "Bader charges", "method": {"name": "r²SCAN, with Bader's analysis of the density", "program": "our DFT code", "known_error": "In our tests on over 100 crystals, our DFT code's and VASP's mean charges of an element differed by 0.01 e in the median, and by about 0.3 e at most, in perchlorates, where our DFT code's match a calculation with all the electrons."}, "notes": ["Sites are numbered by element in the order of the structure's list, and are given only where an element's atoms differ by 0.05 e or more.", "A Bader charge is not an oxidation state: in a salt it's usually smaller, and in an alloy it also counts how the atoms share the space.", "Our own script averages the atoms' charges, and gives any maximum of the density on a bond between two like atoms of a non-metal or metalloid to those atoms.", "Electrons between the atoms, as in an electride, count as an atom's unless the density has a maximum there.", "The values leave out spin–orbit coupling.", "The remaining notes are on the crystal's structure and ground state.", "r²SCAN puts grey tin, the reference for Sn, about 0.1 eV per atom too far below white tin, the metal (against the real difference in Mehl et al., arXiv:2010.07168). So a metal's formation energy can be about 0.1 eV too high for each Sn atom, as our fit to measured intermetallics also finds, with a wide scatter. That changes its energy above the hull only where elemental Sn is a competing phase."], "structure": {"cell": {"a": 4.675, "c": 10.371}, "sites": [["Sr", "1a", 0, 0, 0], ["Cu", "1b", 0, 0, 0.5], ["Sn", "2h", 0.5, 0.5, 0.1485], ["Sn", "4i", 0, 0.5, 0.3453]], "relaxed_in": "r²SCAN", "starting_structure": "a calculated one from the Alexandria database"}, "values": {"mean_charges_e": {"Sr": 1.42, "Cu": -0.21, "Sn": -0.2}, "charges_of_unlike_sites_e": {"Sn1": -0.64, "Sn2": 0.02}, "mean_basin_volumes_Å3": {"Sr": 23.2, "Cu": 16.2, "Sn": 31.2}}, "ground_state": {"method": "r²SCAN", "program": "our DFT code", "energy_above_hull_meV_per_atom": 167, "magnetic_order": "none"}, "run_times": {"this_property": ["Our DFT code, r²SCAN single point with Bader charges (8 atoms, 384 k-points): 31 s on 4 vCPUs (Intel Xeon)."]}}